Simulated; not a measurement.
{"capacitor": "A film of polar (Pca2₁) ZrO₂ (001), 8 cation planes thick, at the polar bulk's lattice, between Hf(0001) electrodes", "model": "It's a periodic stack at 0 K, which starts as one domain with abrupt, coherent interfaces, though the search may move their outermost anions. One slab of the electrode joins the film's top to the next image's bottom, which shorts the capacitor. The cell's area is 80.0 Å², each plane has 6 of the film's cations, and the electrodes are strained onto it. Unless a change is named, the film starts stoichiometric, with each face ending in half of a plane of O, one for each outermost cation. Polarisation is counted from the cubic fluorite's, with every O kept between its two planes of cations.", "method": "Plane-wave PAW DFT in VASP 6.6.1 at 520 eV, with 2 irreducible k-points, Gaussian smearing of 0.15 eV and no spin. For each face the learned potential PET-MAD proposed structures, from a basin-hopping search of the registry and the outermost atoms' places, at one orientation of the electrode. Where it found several low ones, they were ranked by three DFT steps each, in a film of 6 cation planes whose middle was held as in the bulk. The whole stack's atoms and its third cell vector were then relaxed in r²SCAN+rVV10, with PET-MAD proposing the steps. Every other method is a single point on that structure. A barrier is the distance from the Fermi level to the film's band edge, extrapolated to its outermost cations along the straight line of the electrostatic potential at its middle's atoms, whose slope is the field. In a polar (001) fluorite that line is fitted with a tail from each face, which falls to 31% a plane, so its field is the one that the middle would have without the faces' distortions. r²SCAN+rVV10's edges are those of a crystal that repeats the film's middle, on a Γ-centred mesh and without spin–orbit coupling. Each other method's edges are those, moved by its difference from r²SCAN+rVV10 in the bulk. r²SCAN+rVV10, PBEsol, LDA and RPBE, whose gaps are too small, are each self-consistent in the whole stack, as is TASK, whose gap is wider. The values with HSE06's edges keep r²SCAN+rVV10's potential and Fermi level in the stack. The polarisation is the Berry phase of the crystal that repeats the middle, and the displacement field adds the electrons' response to the film's field, by PBEsol's optical permittivity. A layer's offset is null where it lacks a fifth or more of the bulk's anions. A contact is a pair within 1.2 times the sum of its covalent radii, and isn't a bond where anions lie between two metals.", "known_errors": "These ideal interfaces miss our marks against measured ones, which are rough, oxidised and full of defects. Our 52 barriers with HSE06's edges are a mean of 0.6 eV (28%) off, counting three that we couldn't calculate as wholly wrong, and their changes between electrodes 0.47 eV (94%), with 71% of signs right. In GaN the Fermi level always came out too near the valence band, by up to 1.2 eV. In our own tests, HSE06 in the whole stack differed from its edges alone by a mean of 0.15 eV, and by up to 0.7 (25%). An electrode twice as thick moved two stacks' barriers by up to 0.07 eV (3%), and Quantum ESPRESSO matched VASP's PBEsol barriers to a mean of 0.01 eV (under 1%). The barriers' changes on switching also miss our mark. Eight are a mean of 0.7 eV (130%) from measured ones, which is worse than guessing no change. SrRuO₃'s screening length on BaTiO₃ is 2.1 and 3.4 times two measured ones. An electrode twice as thick moved two stacks' changes by 0.05 eV (14 and 10%). Faces of nearly the same energy can have very different barriers, and the search can miss a lower one. Between HfO₂, Hf₀.₅Zr₀.₅O₂ and ZrO₂ on one electrode, beyond the usual shift between those films, 30% of the barriers differed by over 0.25 eV (14% of their mean), and the worst by 2.5 eV, which can reverse the change on switching. So such a difference may come from the face that was found, and not from the film or electrode.", "numerical_checks": "The relaxation took 12 DFT points, and left a largest force of 0.044 eV/Å. With the faces' tails fitted, r²SCAN+rVV10's voltage across the film, as the top's barrier less the bottom's, is -0.15 V, where a plain line gives 0.13. A single point with spin ended with no moment over 0.05 µB. A finer k-mesh moves PBEsol's barriers by up to 0.003 eV (0.1% of its gap), and the voltage across the film from -0.155 to -0.155 V (by 0%).", "the_film's_bulk": {"lattice": "stress-free", "atoms_in_its_cell": 12, "that_cell's_r²SCAN+rVV10_edges_A": [5.269, 5.059, 5.081], "angles_deg": [90.0, 90.0, 90.0], "gaps_eV": {"r²SCAN+rVV10": 4.39, "PBEsol": 3.83, "LDA": 3.79, "RPBE": 3.93, "TASK": 5.1, "HSE06": 5.53}, "the_polar_phase's_r²SCAN+rVV10_polarisation_across_the_film_uC_per_cm2": 54.3, "its_PBEsol_optical_permittivity": 5.43}, "the_electrodes": {"crystal": "hcp Hf", "face": "Hf(0001)", "r²SCAN+rVV10_bulk_a_b_c_A": [3.184, 3.184, 5.018], "principal_strains_to_fit_the_film_percent": [-4.4, -4.7], "atomic_planes": 4, "atoms_in_its_first_plane": {"Hf": 10}}, "on_switching": {"about": "The downward state is the upward one inverted. Each polarity has its own lowest interfaces, so these include any change in their bonding or registry, which a real electrode may not follow. The effective screening length is ε₀ times the barrier's change over the displacement field's, and is negative where that bonding outweighs the imperfect screening.", "either_electrode": {"electron_barrier_with_the_polarisation_pointing_away_less_towards_it_eV": {"r²SCAN+rVV10": 0.15, "PBEsol": 0.15, "LDA": 0.15, "RPBE": 0.16, "TASK": 0.12, "the_methods_agree_in_sign": "yes", "PBEsol_on_a_finer_k-mesh": 0.15}, "r²SCAN+rVV10_effective_screening_length_A": 0.012}}, "polarised_upwards": {"outcome": "It stays polar, with 97% of the bulk's polarisation across its middle.", "between_the_outermost_cation_planes_A": 17.51, "barriers_at_the_bottom_and_top_eV": {"HSE06's edges on r²SCAN+rVV10's line-up": {"for_electrons": [1.09, 0.94], "for_holes": [4.44, 4.59]}, "r²SCAN+rVV10": {"for_electrons": [0.68, 0.53], "for_holes": [3.71, 3.86]}, "PBEsol": {"for_electrons": [0.58, 0.42], "for_holes": [3.25, 3.4]}, "LDA": {"for_electrons": [0.55, 0.4], "for_holes": [3.23, 3.38]}, "RPBE": {"for_electrons": [0.6, 0.44], "for_holes": [3.33, 3.48]}, "TASK": {"for_electrons": [0.8, 0.68], "for_holes": [4.3, 4.42]}, "PBEsol_on_a_finer_k-mesh": {"for_electrons": [0.58, 0.42], "for_holes": [3.25, 3.4]}}, "upward_field_in_the_film_MV_per_cm": {"r²SCAN+rVV10": -0.8, "PBEsol": -0.9, "LDA": -0.9, "RPBE": -0.9, "TASK": -0.7}, "r²SCAN+rVV10_in_the_middle": {"upward_polarisation_of_its_structure_at_no_field_uC_per_cm2": 52.8, "upward_displacement_field_uC_per_cm2": 52.4, "strain_across_the_film_percent": 0.2}, "r²SCAN+rVV10_cation_planes_from_the_bottom": {"height_A": [0.0, 2.5, 5.04, 7.59, 10.13, 12.68, 15.21, 17.51], "cations'_offset_above_their_layer's_anions_A": [null, 0.27, 0.28, 0.28, 0.28, 0.27, 0.19, null], "that_offset_in_the_bulk_A": [0.29, 0.29, 0.29, 0.29, 0.29, 0.29, 0.29, 0.29], "states_at_the_Fermi_level_per_eV_and_cation": [0.13, 0.0098, 0.0016, 0.00044, 0.0012, 0.016, 0.079, 0.31], "nearest_phase_of_each_pair_of_neighbouring_layers": ["polar upwards", "polar upwards", "polar upwards", "polar upwards", "polar upwards", "polar upwards", "polar upwards, but distorted"], "cations'_mean_Bader_charge_e": [2.28, 2.67, 2.68, 2.68, 2.68, 2.64, 2.54, 2.05]}, "r²SCAN+rVV10_interfaces": {"bottom": {"outermost_cations_to_the_electrode's_first_plane_A": 2.89, "that_plane's_buckling_A": 0.32, "outermost_non-metals'_heights_beyond_those_cations_A": {"O": [1.42, 1.44, 1.51, 1.56, 1.65, 1.71]}, "contacts_from_the_film_to_the_electrode": [{"pair": "O–Hf", "per_nm2": 22.5, "shortest_and_mean_A": [2.13, 2.23]}, {"pair": "Zr–Hf", "per_nm2": 26.3, "shortest_and_mean_A": [3.08, 3.54]}], "Bader_charge_of_the_electrode's_nearer_half_e_per_nm2": 5.7, "outermost_non-metals'_mean_Bader_charges_e": {"O": -1.4}, "search": "PET-MAD relaxed 192 structures, and DFT tried 4. In J/m² over the chosen one they had 0.02, 0.00, 0.04, 0.00 in r²SCAN+rVV10, roughly, and -0.05, -0.03, -0.03, 0.00 on PET-MAD."}, "top": {"outermost_cations_to_the_electrode's_first_plane_A": 2.74, "that_plane's_buckling_A": 0.57, "outermost_non-metals'_heights_beyond_those_cations_A": {"O": [1.22, 1.29, 1.31, 1.34, 1.43, 1.57]}, "contacts_from_the_film_to_the_electrode": [{"pair": "O–Hf", "per_nm2": 22.5, "shortest_and_mean_A": [2.14, 2.25]}, {"pair": "Zr–Hf", "per_nm2": 28.8, "shortest_and_mean_A": [3.01, 3.48]}], "the_film_is_reconstructed_here": "Its atoms under the outermost cations lie up to 0.9 Å from the bulk's sites.", "Bader_charge_of_the_electrode's_nearer_half_e_per_nm2": 5.09, "outermost_non-metals'_mean_Bader_charges_e": {"O": -1.41}, "search": "PET-MAD relaxed 192 structures, and DFT tried 4. In J/m² over the chosen one they had 0.01, 0.00, 0.07, 0.06 in r²SCAN+rVV10, roughly, and -0.01, 0.00, 0.03, 0.31 on PET-MAD."}}, "r²SCAN+rVV10_structure": {"formula": "O96Zr48Hf40", "cell_A": [[5.269, 0.0, 0.0], [0.0, 15.177, 0.0], [2.113, -4.012, 30.823]], "only_these_atoms_are_printed": "those from 0.7 Å inside the outermost cations' planes to 3.7 Å outside", "atoms_x_y_z_A": "Hf 0.53 5.73 -3.03; Hf 0.42 14.83 -3.00; Hf 3.13 7.24 -2.98; Hf 3.03 13.27 -2.95; Hf 3.05 4.21 -2.91; Hf 3.06 1.16 -2.91; Hf 0.41 2.64 -2.83; Hf 0.48 8.74 -2.82; Hf 0.42 11.76 -2.77; Hf 3.04 10.24 -2.71; O 4.11 5.67 -1.71; O 3.89 14.74 -1.65; O 1.19 13.45 -1.56; O 3.93 2.75 -1.51; O 1.24 4.18 -1.44; O 3.97 8.62 -1.42; Zr 2.38 2.66 -0.06; Zr 5.08 0.04 0.00; Zr 2.40 12.66 0.00; Zr 5.03 10.08 0.01; Zr 2.47 7.74 0.02; Zr 5.09 5.08 0.03; Zr 2.14 0.12 17.36; Zr 5.12 2.74 17.47; Zr 2.62 4.99 17.47; Zr 5.03 12.47 17.55; Zr 5.05 7.37 17.56; Zr 2.53 10.33 17.62; O 3.39 3.16 18.73; O 3.34 12.26 18.79; O 0.94 1.46 18.81; O 3.39 6.55 18.84; O 0.85 13.91 18.93; O 3.37 0.15 19.07; Hf 4.48 4.80 19.89; Hf 4.36 10.71 20.12; Hf 1.69 12.25 20.16; Hf 1.76 3.23 20.16; Hf 4.32 1.70 20.26; Hf 4.29 13.79 20.27; Hf 1.73 6.31 20.27; Hf 1.64 0.14 20.42; Hf 4.30 7.78 20.44; Hf 1.66 9.25 20.46"}}, "run_times": ["r²SCAN+rVV10 relaxation of the film's bulk crystal in VASP (12 atoms): 608 s on 32 vCPUs (AMD EPYC).", "r²SCAN+rVV10, PBEsol, LDA, RPBE, TASK band edges of the film's bulk crystal in VASP (12 atoms): 92 s on 32 vCPUs (AMD EPYC).", "HSE06 band edges of the film's bulk crystal in VASP (12 atoms): 2,387 s on 32 vCPUs (AMD EPYC).", "r²SCAN+rVV10 Berry phases and PBEsol optical permittivity of the film's bulk crystal in VASP (12 atoms): 736 s on 32 vCPUs (AMD EPYC).", "r²SCAN+rVV10 relaxation of an electrode's bulk crystal in VASP (2 atoms): 401 s on 16 vCPUs (AMD EPYC).", "search for an interface's structure with the learned potential PET-MAD, 2 runs (112 atoms): 524 to 744 s each on 32 vCPUs (AMD EPYC).", "first relaxation of a capacitor with the learned potential PET-MAD, 8 runs (148 to 184 atoms): 14 to 25 s each on 8 vCPUs (AMD EPYC).", "r²SCAN+rVV10 relaxation of a capacitor in VASP, with steps from PET-MAD, 9 runs (148 to 184 atoms): 1,386 to 5,071 s each on 32 vCPUs (AMD EPYC, Intel Xeon).", "r²SCAN+rVV10 single point of a capacitor in VASP, with Bader charges by critic2 (184 atoms): 1,696 s on 32 vCPUs (AMD EPYC).", "PBEsol, LDA, RPBE single points of a capacitor in VASP (184 atoms): 1,591 s on 32 vCPUs (AMD EPYC).", "PBEsol single point of a capacitor in VASP (184 atoms): 1,264 s on 32 vCPUs (Intel Xeon).", "r²SCAN+rVV10 single point of a capacitor with spin in VASP (184 atoms): 4,059 s on 32 vCPUs (AMD EPYC).", "TASK single point of a capacitor in VASP (184 atoms): 1,366 s on 32 vCPUs (AMD EPYC).", "r²SCAN+rVV10 band edges and Berry phase of a crystal that repeats the film's middle in VASP (12 atoms): 128 s on 32 vCPUs (AMD EPYC)."]}